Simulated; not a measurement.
{"formula": "Sr3OS2", "space_group": "P-3m1", "property": "electric field gradients and quadrupole couplings", "method": {"name": "r²SCAN", "program": "dft", "known_error": "In our tests on 74 crystals, 83 quadrupole couplings of various elements lay typically 10% from the measured ones, and within 25% four times in five, though small ones can be far off."}, "notes": ["The gradients are for atoms at rest. Vzz is the tensor's principal value of largest size. A coupling is the size of eQVzz/h, for the isotope's tabulated quadrupole moment Q (Stone, IAEA, INDC(NDS)-0833, 2021). A site's number counts its element's sites in the structure's order.", "The remaining notes are on the crystal's structure and ground state.", "The gap in r²SCAN is typically 20 to 30% too narrow, by our tests."], "values": {"sites": {"Sr1": {"Vzz_1e21_V_per_m2": -2.46, "asymmetry": 0.0, "isotope": "87Sr", "quadrupole_coupling_size_MHz": 18.1, "highest_NQR_line_MHz": 3.02}, "Sr2": {"Vzz_1e21_V_per_m2": 2.22, "asymmetry": 0.0, "isotope": "87Sr", "quadrupole_coupling_size_MHz": 16.4, "highest_NQR_line_MHz": 2.73}, "O": {"Vzz_1e21_V_per_m2": -1.42, "asymmetry": 0.0, "Vzz_axis": "along c", "isotope": "17O", "quadrupole_coupling_size_MHz": 0.876, "highest_NQR_line_MHz": 0.263}, "S": {"Vzz_1e21_V_per_m2": 1.57, "asymmetry": 0.0, "isotope": "33S", "quadrupole_coupling_size_MHz": 2.63, "highest_NQR_line_MHz": 1.32}}}, "structure": {"cell": {"a": 4.052, "c": 10.024}, "sites": [["Sr", "1a", 0, 0, 0], ["Sr", "2d", "1/3", "2/3", 0.361], ["O", "1b", 0, 0, 0.5], ["S", "2d", "1/3", "2/3", 0.8193]], "relaxed_in": "r²SCAN", "starting_structure": "a calculated one from the Open Quantum Materials Database"}, "ground_state": {"method": "r²SCAN", "program": "dft", "energy_above_hull_meV_per_atom": 103, "magnetic_order": "none"}, "notes_on_the_results": {"notes": ["By Löwdin's projections, O's p orbital along the axis of Vzz holds 1.69 electrons, and the two across it 1.66 each on average. These counts move charge from anions to cations, so they compare only between sites with like neighbours, and to about 0.03 electron. In our tests an imbalance of under 0.2 electron followed the gradient poorly."]}, "run_times": {"this_property": ["r²SCAN single point with electric field gradients (6 atoms, 243 k-points): 5 s on 4 vCPUs (AMD EPYC).", "r²SCAN single point (6 atoms, 243 k-points): 6 s on 4 vCPUs (AMD EPYC).", "Together these used 44 vCPU-seconds."]}}